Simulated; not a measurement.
{"formula": "NaSn2SbBr8", "space_group": "P2/m", "property": "relaxed structure and formation energy", "method": {"name": "r²SCAN+rVV10", "program": "our DFT code"}, "notes": ["A learned potential took the relaxation's first steps, and DFT finished it. No distortion of lower symmetry was looked for, except any that an order of spins or orbitals brings, so the crystal may be unstable against one.", "The values with spin–orbit coupling rest on a further run, with no atom moved. All the others leave it out. In our tests on six compounds, our DFT code and VASP differed by 0.01 eV per atom on average in the coupling's effect on the formation energy.", "The hull is built from a list of measured and predicted phases of these elements, in the same method. Most of those were relaxed by a learned potential and then loosely by DFT, which in a few left the potential's cell as it was.", "A label such as Br1 counts that element's sites, in the structure's order.", "Our list of phases has no other structure of this formula, so none was compared.", "The gap of a halide in r²SCAN+rVV10 is typically 25 to 35% too narrow, by our tests.", "With spin–orbit coupling a gap in r²SCAN+rVV10 is usually too narrow, so it needn't be nearer the real one than the gap without."], "values": {"formation_energy_eV_per_atom": -0.895, "energy_above_hull_meV_per_atom": 42, "cohesive_energy_eV_per_atom": 2.79, "band_gap_eV": 1.69, "gap_is_direct": false, "least_direct_gap_eV": 2.13, "density_g_per_cm3": 4.27, "volume_Å3_per_atom": 33.1, "magnetic_order": "none", "formation_energy_with_spin_orbit_eV_per_atom": -0.885, "band_gap_with_spin_orbit_eV": 1.54, "least_direct_gap_with_spin_orbit_eV": 2.03, "dimensions_of_bonding": 3, "is_polar": false, "nearest_neighbours_Å": {"Sb–Br": 2.8, "Sn–Br": 2.85, "Na–Br": 2.9}, "neighbours": {"Na": "6 Br (4 at 2.90 and 2 at 3.05 Å) [NaBr₆ octahedron, angles 83 to 97°]", "Sn": "6 Br (2 at 2.85, 2 at 2.98 and 2 at 3.08 Å) [SnBr₆ octahedron, angles 86 to 92°]", "Sb": "6 Br (2 at 2.80 and 4 at 2.82 Å) [SbBr₆ octahedron, angles 87 to 93°]", "Br1": "2 Sn at 2.85 Å and 1 Na at 3.05 Å", "Br2": "1 Sb at 2.80 Å and 2 Sn at 3.08 Å", "Br3": "1 Sb at 2.82 Å, 1 Na at 2.90 Å and 1 Sn at 2.98 Å"}, "lowest_mixture_of_other_formulas": [{"formula": "SnBr2", "space_group": "Pnma", "share_of_atoms": 0.5, "formation_energy_eV_per_atom": -0.832, "structure_is_from": "the Materials Project"}, {"formula": "SbBr3", "space_group": "Pnma", "share_of_atoms": 0.333, "formation_energy_eV_per_atom": -0.663, "structure_is_from": "the Materials Project"}, {"formula": "NaBr", "space_group": "Fm-3m", "share_of_atoms": 0.167, "formation_energy_eV_per_atom": -1.8, "structure_is_from": "the Materials Project"}], "energy_above_that_mixture_meV_per_atom": 42}, "structure": {"cell": {"a": 6.662, "b": 8.427, "c": 7.078, "beta": 91.3}, "sites": [["Na", "1a", 0, 0, 0], ["Sn", "2l", 0.5, 0.2473, 0.5], ["Sb", "1b", 0, 0.5, 0], ["Br", "2m", 0.2583, 0, 0.6504], ["Br", "2n", 0.2246, 0.5, 0.6707], ["Br", "4o", 0.2478, 0.2572, 0.1478]], "relaxed_in": "r²SCAN+rVV10", "before_relaxation": {"source": "a calculated one from the Alexandria database", "space_group": "P2/m", "cell": {"a": 6.837, "b": 8.695, "c": 7.176, "beta": 91.37}, "sites": [["Na", "1a", 0, 0, 0], ["Sn", "2l", 0.5, 0.2472, 0.5], ["Sb", "1b", 0, 0.5, 0], ["Br", "2m", 0.2746, 0, 0.6563], ["Br", "2n", 0.2388, 0.5, 0.6809], ["Br", "4o", 0.2334, 0.261, 0.1579]]}}, "notes_on_the_results": {"notes": ["Through its 6 Br, Na shares edges with 2 Sb, and corners with 8 Sn. Through its 6 Br, Sn shares edges with 2 Sn, and corners with 4 Na and 4 Sb. Through its 6 Br, Sb shares edges with 2 Na, and corners with 8 Sn.", "The formation energy is relative to bcc Na, grey Sn, rhombohedral Sb and solid Br₂.", "No moments survive from a start with parallel spins.", "The band gap is indirect, from the zone-boundary point k = (0, 0.5, 0) to the zone-boundary point k = (0.5, 0.5, 0). The least direct gap lies at a point near k = (0.21, 0.5, 0.17). Here k is in the reciprocal axes of the conventional cell."], "on_the_method": {"known_error": "On compounds with a large volume per atom in our tests, it missed measured formation enthalpies by 0.06 eV per atom and volumes by 1.7% on average. Its competing phases and elements may have used any of our builds. Put on one zero, their energies agreed within 0.13 meV per atom in nine of ten, but about one magnetic run in fifty ended in another state."}}, "run_times": {"relaxation_and_ground_state": ["The learned potential PET-MAD, first guess at the structure, which DFT may not use (12 atoms): 7 s on 4 vCPUs (AMD EPYC).", "Our DFT code, r²SCAN+rVV10 single point, 2 runs (12 atoms): 8 s (16 k-points) and 15 s (24 k-points, spin-polarised) on 4 vCPUs (Intel Xeon).", "Our DFT code, r²SCAN+rVV10 single point (12 atoms, 96 k-points): 8 s on 16 vCPUs (Intel Xeon).", "Our DFT code, r²SCAN+rVV10 relaxation (12 atoms, 24 k-points, 6 steps): 6 s on 16 vCPUs (Intel Xeon).", "Our DFT code, r²SCAN+rVV10 single point with band energies, 2 runs (12 atoms, 24 k-points): 10 s (bands at 57 k-points) and 14 s (bands at 76 k-points) on 16 vCPUs (Intel Xeon).", "Our DFT code, r²SCAN+rVV10 single point with band energies, 2 runs (12 atoms, 24 k-points): 11 s (bands at 23 k-points) and 11 s (bands at 11 k-points) on 4 vCPUs (Intel Xeon).", "Our DFT code, r²SCAN+rVV10+SOC single point with band energies, 2 runs (12 atoms, 16 k-points): 9 s (bands at 12 k-points) and 22 s (with a search for the band edges over many further k-points) on 16 vCPUs (Intel Xeon).", "Together these used 22 vCPU-minutes."]}}